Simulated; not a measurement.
{"formula": "CdIn4As4S", "space_group": "R3m", "property": "self-trapping of a carrier as a small polaron", "of": {"carrier": "electron"}, "method": {"name": "r²SCAN+rVV10 supercell at one k-point, searched from several distortions in PBEsol, with the carrier's self-interaction avoided by taking its energy from an orbital of the distorted, neutral cell and its forces from a run with a twentieth of it", "program": "VASP 6.6.1, with our DFT code for the permittivities", "known_error": "In 34 cases in oxides and halides, of which only three were free holes, it agreed with measurement on whether a carrier traps itself."}, "notes": ["A starting distortion around a single atom was calculated for In, and for no other element. A lower state may have been missed, since the starting structures covered three of the four sites of In.", "Only a few of the crystal's bonds and sites were distorted, so a trap elsewhere isn't ruled out."], "caution": "The crystal's structure or ground state is in some doubt; see the notes after the results.", "values": {"trapping_energy_eV": 0.0}, "structure": {"cell": {"a": 4.275, "c": 52.262}, "sites": [["Cd", "3a", 0, 0, 0], ["In", "3a", 0, 0, 0.1996], ["In", "3a", 0, 0, 0.3983], ["In", "3a", 0, 0, 0.6003], ["In", "3a", 0, 0, 0.7988], ["As", "3a", 0, 0, 0.1489], ["As", "3a", 0, 0, 0.5496], ["As", "3a", 0, 0, 0.7481], ["As", "3a", 0, 0, 0.9504], ["S", "3a", 0, 0, 0.3504]], "relaxed_in": "r²SCAN+rVV10", "starting_structure": "a calculated one from the Materials Project"}, "ground_state": {"method": "r²SCAN+rVV10", "program": "our DFT code", "energy_above_hull_meV_per_atom": 13, "magnetic_order": "none"}, "notes_on_the_results": {"notes": ["The supercell has 70 atoms, and its images lie 11.3 Å apart. In that cell, at one mean-value k-point, away from Γ, VASP relaxed four starting distortions with PBEsol, in which none bound the electron, and then the likeliest of them with r²SCAN+rVV10. In r²SCAN+rVV10, at that k-point, the undistorted cell's lowest empty orbital is 56% on In, 32% on As, 7% on Cd and 6% on S, counting only what lies within spheres about the atoms, which would miss much of it if it is s-like.", "No self-trapped electron was found. From the likeliest starting structure it spread too far to count as localised in both functionals, even when the forces that it exerts on the atoms were artificially increased. So the trapping energy is given as 0. A large polaron, wider than the cell, isn't ruled out.", "The remaining notes are on the crystal's structure and ground state.", "In r²SCAN+rVV10, a gap as narrow as this crystal's is often half the real one, or less."]}, "run_times": {"this_property": ["Our DFT code, r²SCAN single point, 2 runs (10 atoms): 8 s (49 k-points) and 16 s (169 k-points) on 4 vCPUs (AMD EPYC).", "Our DFT code, r²SCAN single point with band energies, 3 runs (10 atoms, 100 k-points): from 12 s (bands at 8 k-points) to 32 s (bands at 55 k-points) on 4 vCPUs (AMD EPYC), summing to 56 s.", "Our DFT code, r²SCAN DFPT permittivity and Born charges with their ground state (10 atoms, 25 k-points): 3.0 min on 4 vCPUs (AMD EPYC 9R45).", "Our DFT code, r²SCAN DFPT Γ-point phonons with their ground state (10 atoms, 25 k-points): 42 min on 4 vCPUs (Intel Xeon 6975P-C).", "pydefect, finite-size charge corrections: 3 s on 4 vCPUs (AMD EPYC)."]}}